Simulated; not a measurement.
{"formula": "C22H32N2NiO10", "space_group": "P1", "property": "band gap and magnetic moments under pressure", "method": {"name": "r²SCAN+rVV10, from cells of slightly less and more volume with the shape and atoms relaxed, at 0 K", "program": "dft", "known_error": "In our tests of r²SCAN on nine mostly stiff crystals without moments, the gap's dE/d ln V was on average 1.0 eV from the measured one and its dE/dP 7 meV per GPa, though a soft crystal's error per GPa can be many times that, and those tests say nothing of a magnet's slopes."}, "notes": ["Its molecules, chains or layers are only weakly bound to one another, so the modulus, and any slope per GPa, is rough.", "The remaining notes are on the crystal's structure and ground state.", "Without a U, the gap in r²SCAN+rVV10 of a compound with moments on an open d shell can be several times too narrow.", "r²SCAN+rVV10 can choose the wrong magnetic order, or give one to a crystal that really has none."], "caution": "Some of these results are doubtful; see the notes after them.", "structure": {"cell": {"a": 7.312, "b": 7.047, "c": 11.145, "alpha": 75.88, "beta": 86.17, "gamma": 85.92}, "sites": [["N", "1a", -0.0059, -0.0057, 0], ["N", "1a", 0.2015, 0.1753, 0.2917], ["H", "1a", 0.0585, 0.4516, 0.2639], ["H", "1a", 0.059, 0.0586, 0.8059], ["H", "1a", 0.1387, 0.1066, 0.4857], ["H", "1a", 0.1792, 0.8001, 0.4018], ["H", "1a", 0.182, 0.7573, 0.9896], ["H", "1a", 0.2253, 0.577, 0.8296], ["H", "1a", 0.2619, 0.432, 0.3467], ["H", "1a", 0.2773, 0.4505, 0.1843], ["H", "1a", 0.3262, 0.7928, 0.629], ["H", "1a", 0.3552, 0.0397, 0.9133], ["H", "1a", 0.3865, 0.2669, 0.0203], ["H", "1a", 0.4179, 0.0379, 0.4086], ["H", "1a", 0.4543, 0.0778, 0.7029], ["H", "1a", 0.4864, 0.2065, 0.2739], ["H", "1a", 0.496, 0.6527, 0.4673], ["H", "1a", 0.4612, 0.7448, 0.0712], ["H", "1a", 0.5457, 0.548, 0.0397], ["H", "1a", 0.6225, 0.3612, 0.418], ["H", "1a", 0.6301, 0.78, 0.867], ["H", "1a", 0.6765, 0.6112, 0.2579], ["H", "1a", 0.7037, 0.4754, 0.8209], ["H", "1a", 0.7307, 0.9151, 0.0731], ["H", "1a", 0.7639, 0.4205, 0.2166], ["H", "1a", 0.7324, 0.0648, 0.9217], ["H", "1a", 0.8466, 1.027, 0.588], ["H", "1a", 0.8331, 0.8865, 0.298], ["H", "1a", 0.8507, 0.3064, 0.6657], ["H", "1a", 0.9481, 0.181, 0.3906], ["H", "1a", 0.9658, 0.7465, 0.927], ["H", "1a", 1.002, 0.4956, 0.4729], ["H", "1a", 0.9865, 0.2624, 0.8673], ["H", "1a", 0.9861, 0.6964, 0.0904], ["Ni", "1a", 0.1052, 0.0787, 0.1454], ["C", "1a", 0.0343, 0.7858, 1.0013], ["C", "1a", 0.0464, 0.8817, 0.4046], ["C", "1a", 0.0688, 0.1241, 0.8847], ["C", "1a", 0.0784, 0.0938, 0.4005], ["C", "1a", 0.1995, 0.3908, 0.2705], ["C", "1a", 0.2642, 0.1733, 0.8958], ["C", "1a", 0.2944, 0.5152, 0.7578], ["C", "1a", 0.3297, 0.313, 0.7782], ["C", "1a", 0.3511, 0.6351, 0.6447], ["C", "1a", 0.3913, 0.0911, 0.3103], ["C", "1a", 0.4197, 0.2338, 0.6864], ["C", "1a", 0.4426, 0.5578, 0.5524], ["C", "1a", 0.446, 0.9306, 0.2443], ["C", "1a", 0.4791, 0.3552, 0.5741], ["C", "1a", 0.7525, 0.2144, 0.0663], ["C", "1a", 0.7706, 0.7611, 0.7135], ["C", "1a", 0.7729, 0.5577, 0.7371], ["C", "1a", 0.7951, 0.0397, 0.011], ["C", "1a", 0.8538, 0.8689, 0.6038], ["C", "1a", 0.854, 0.4643, 0.649], ["C", "1a", 0.939, 0.7737, 0.5177], ["C", "1a", 0.9368, 0.5699, 0.5401], ["O", "1a", 0.2575, 0.257, 0.0016], ["O", "1a", 0.3356, 0.8906, 0.1718], ["O", "1a", 0.5171, 0.6875, 0.0051], ["O", "1a", 0.5759, 0.2674, 0.4936], ["O", "1a", 0.6022, 0.8479, 0.2636], ["O", "1a", 0.5948, 0.2973, 0.0566], ["O", "1a", 0.6902, 0.8635, 0.7927], ["O", "1a", 0.7208, 0.4744, 0.287], ["O", "1a", 0.8771, 0.2667, 0.1233], ["O", "1a", 0.9678, 0.8765, 0.2893]], "relaxed_in": "r²SCAN+rVV10", "starting_structure": "a measured one from the Crystallography Open Database"}, "values": {"gap_slope_with_pressure_meV_per_GPa": 31.3, "gap_slope_with_log_volume_eV": -0.51, "least_direct_gap_slope_with_log_volume_eV": -1.15, "log_moment_slope_with_log_volume": null, "hydrostatic_bulk_modulus_GPa": 16.2}, "ground_state": {"method": "r²SCAN+rVV10", "program": "dft", "energy_above_hull_meV_per_atom": 144, "band_gap_eV": 2.91, "magnetic_order": "ferromagnetic", "kind_of_order_is_decided_in_this_method": false}, "notes_on_the_results": {"notes": ["With 2% less and more volume (steps of 0.02 in ln V), and the shape and atoms relaxed, in the same magnetic order, the pressure changes by +0.35 and −0.29 GPa, which is a bulk modulus of 16.2 GPa. Each 1% of volume changes a by 0.08%, b by 0.87% and c by 0.11%, and the angles too.", "The r²SCAN+rVV10 gap changes by +10 meV when squeezed and by −11 meV when stretched, so dE/d ln V is −0.51 eV and dE/dP is 31.3 meV per GPa.", "The least direct gap changes by +24 meV when squeezed and by −22 meV when stretched, so its dE/d ln V is −1.15 eV and its dE/dP is 71.0 meV per GPa.", "The moments are too weak for a slope, at 0.032 μB per atom. From the squeezed cell to the stretched one, the integral of the spin density's size is 0.032, 0.032 and 0.032 μB per atom.", "A slope of under 1 eV in the volume is within the method's error, so even its sign is unsure.", "The remaining notes are on the crystal's structure and ground state.", "Its volume ends 6% smaller than in the measured structure from which it began. The calculation leaves out thermal and zero-point expansion.", "The magnetic order is undecided, since the lowest states are too close to rank with confidence. The spins lie 7.0 Å or more apart and hardly couple, so they would be paramagnetic at all but the lowest temperatures.", "The gap depends on the order: in r²SCAN+rVV10 and on the same k-points, another state, with opposed spins and no net moment, has a gap that is 0.06 eV wider."]}, "run_times": {"this_property": ["r²SCAN+rVV10 relaxation in a fixed cell, 11 runs (67 atoms, 84 k-points, spin-polarised): from 2.3 min (5 steps) to 11 min (9 steps) on 16 vCPUs, summing to 68 min.", "r²SCAN+rVV10 single point with band energies, 3 runs (67 atoms, 84 k-points, bands at 43 k-points, spin-polarised): 90 s to 3.0 min each on 16 vCPUs (Intel Xeon), summing to 6.9 min.", "Together these used 20 vCPU-hours."]}}